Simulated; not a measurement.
{"formula": "LuNiSi3", "space_group": "Cmmm", "property": "relaxed structure and ground state", "method": {"name": "optB86b-vdW", "program": "VASP 6.6.1", "in_general": "The crystal is relaxed with density functional theory in VASP, a plane-wave PAW code, using optB86b-vdW, a nonlocal van der Waals functional, with spin. DFT starts from a learned potential's guess (PET-MAD or PET-OMat) where that lies near the starting structure, and from the starting structure too where the guess goes far. A few collinear magnetic orders are tried wherever a moment survives, and the relaxation keeps the starting symmetry unless such an order lowers it. All this is at 0 K, for perfectly ordered crystals, without zero-point energy, spin–orbit coupling or a Hubbard U. VASP gives the energies, forces and stresses, and our own optimiser moves the atoms and the cell, with the stress corrected for the finite cutoff."}, "structure": {"cell": {"a": 3.884, "b": 20.816, "c": 3.883}, "sites": [["Lu", "4i", 0, 0.1693, 0], ["Ni", "4j", 0, 0.3885, 0.5], ["Si", "4i", 0, 0.4435, 0], ["Si", "4j", 0, 0.0566, 0.5], ["Si", "4j", 0, 0.282, 0.5]], "relaxed_in": "optB86b-vdW", "starting_structure": "a calculated one, made by putting other elements into a structure from the Materials Project or the Crystallography Open Database and relaxing it with the learned potential PET-OMat", "before_relaxation": {"space_group": "Cmmm", "cell": {"a": 3.9, "b": 20.85, "c": 3.896}, "sites": [["Lu", "4i", 0, 0.1686, 0], ["Ni", "4j", 0, 0.3879, 0.5], ["Si", "4i", 0, 0.4437, 0], ["Si", "4j", 0, 0.0565, 0.5], ["Si", "4j", 0, 0.2814, 0.5]]}}, "values": {"volume_Å3_per_atom": 15.7, "density_g_per_cm3": 6.73, "formation_energy_eV_per_atom": -0.663, "band_gap_eV": 0.0, "magnetic_order": "none"}, "notes_on_the_results": {"notes": ["Relaxed LuNiSi₃: space group Cmmm, 10 atoms in the primitive cell, 15.70 Å³ per atom, 6.73 g/cm³", "Neighbours: Lu has 10 Si (4 at 2.93, 4 at 3.04 and 2 at 3.05 Å) and 4 Ni at 3.00 Å. Ni has 5 Si (1 at 2.22 and 4 at 2.25 Å) and 4 Lu at 3.00 Å. Si1 has 2 Ni at 2.25 Å, 1 Si at 2.35 Å and 2 Lu at 3.05 Å [4 more Si at 2.75 Å]. Si2 has 2 Ni at 2.25 Å, 1 Si at 2.36 Å and 2 Lu at 3.04 Å [4 more Si at 2.75 Å]. Si3 has 1 Ni at 2.22 Å, 2 Si at 2.35 Å and 6 Lu (4 at 2.93 and 2 at 3.04 Å). The shortest Lu–Lu distance is 3.88 Å and Ni–Ni 3.88 Å.", "Formation energy: −0.663 eV per atom, from hcp Lu (space group P6_3/mmc), ferromagnetic fcc Ni (space group Fm-3m) and Si (space group Fd-3m).", "Magnetism: no moments. No lower state came from starting with parallel spins.", "Band gap (optB86b-vdW): none, so it is a metal. The density of states at the Fermi level, averaged over about 0.1 eV, is 0.22 per eV per atom."]}, "run_times": {"this_calculation": ["The learned potential PET-OMat, first guess at the structure, which DFT may not use (10 atoms): 8 s on 4 vCPUs (AMD EPYC).", "VASP, optB86b-vdW single point, 5 runs (10 atoms): from 58 s (30 k-points, spin-polarised, light settings) to 2.7 min (280 k-points) on 16 vCPUs, summing to 8.6 min.", "The learned potential PET-OMat, finite-difference Hessian to precondition DFT's relaxation, 2 runs (10 atoms): 7 to 8 s each on 4 vCPUs (Intel Xeon).", "VASP, optB86b-vdW relaxation, 2 runs (10 atoms): 13 min (128 k-points, 7 steps) and 28 min (280 k-points, 3 steps) on 16 vCPUs.", "VASP, optB86b-vdW single point with band energies (10 atoms, 280 k-points, bands at 150 k-points): 4.9 min on 16 vCPUs (AMD EPYC).", "Together these used 14 vCPU-hours."]}}